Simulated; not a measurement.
{"formula": "Y6ZnSn2", "space_group": "P-62m", "property": "plasma frequency and Fermi velocity", "method": {"name": "r²SCAN", "program": "The DFT code and BoltzTraP2 26.3.1", "known_error": "In our tests on 28 metals, its plasma frequencies missed the measured ones by 13% in the median and were mostly too high, most of all in the magnets Fe and FeSn, at 1.7 and 2.6 times the measured."}, "notes": ["BoltzTraP2 interpolated the bands from 80 irreducible k-points. The sums over the Fermi surface are at 300 K, without spin–orbit coupling. The plasma frequency is Drude's, unscreened. All electrons are taken to have one mean free path λ, which isn't calculated. Correlations that make electrons heavier are left out.", "These are the figures of the magnetic order that is given, and can change much with that order.", "The remaining notes are on the crystal's structure and ground state.", "r²SCAN can give a metal moments that are too large, or that the real one lacks, and can choose the wrong order."], "structure": {"cell": {"a": 8.3, "c": 4.283}, "sites": [["Y", "3f", 0.4066, 0, 0], ["Y", "3g", 0.7519, 0, 0.5], ["Zn", "1a", 0, 0, 0], ["Sn", "2d", "1/3", "2/3", 0.5]], "relaxed_in": "r²SCAN", "starting_structure": "a calculated one from the Alexandria database"}, "values": {"plasma_frequency_eV": 2.1, "rms_fermi_velocity_1e5_m_per_s": 3.05, "resistivity_times_mean_free_path_1e-16_ohm_m2": 35.8, "lowest_plasma_frequency_eV": 1.28, "highest_plasma_frequency_eV": 3.16, "resistivity_times_mean_free_path_along_best_axis_1e-16_ohm_m2": 16.2, "resistivity_times_mean_free_path_along_worst_axis_1e-16_ohm_m2": 91.2, "spin_polarisation_of_current_percent": 58}, "ground_state": {"method": "r²SCAN", "program": "dft", "energy_above_hull_meV_per_atom": 15, "magnetic_order": "ferromagnetic"}, "notes_on_the_results": {"notes": ["The plasma frequency is 1.28 eV in the ab plane and 3.16 along c, with a root mean square of 2.10.", "The resistivity times λ is 91.2 × 10⁻¹⁶ Ω m² in the ab plane and 16.2 along c, with a harmonic mean of 35.8.", "The mean plasma frequency is 1.87 eV for the majority spin and 0.96 eV for the minority spin, which add in squares. In these sums the two spins have 0.44 and 0.07 states per eV and atom, with root-mean-square velocities of 2.94 and 3.67 × 10⁵ m/s. With one relaxation time, the current's spin polarisation is 58%, in favour of the majority spin."]}, "run_times": {"this_property": ["r²SCAN single point with band energies, 3 runs (9 atoms, 432 k-points, spin-polarised): from 17 s (bands at 42 k-points) to 27 s (bands at 320 k-points) on 16 vCPUs (AMD EPYC), summing to 67 s.", "BoltzTraP2, band interpolation and Boltzmann transport, 2 runs (9 atoms): 3 s (12 bands, 42 irreducible k-points) and 3 s (13 bands, 80 irreducible k-points) on 4 vCPUs (Intel Xeon).", "Together these used 18 vCPU-minutes."]}}